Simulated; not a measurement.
{"formula": "ZnUO4", "space_group": "Cmmm", "property": "spin–orbit splittings at the band edges", "method": {"name": "r²SCAN with spin–orbit coupling", "program": "dft", "known_error": "In our tests on 11 semiconductors with no atom heavier than tellurium, r²SCAN's split-off energies were typically 5% under the measured ones (in Carrier and Wei, arXiv:cond-mat/0403409), while its gaps are usually too narrow, and its spin splittings have had only one test against measurement (Sakano et al., arXiv:1205.3005)."}, "notes": ["The bands, and so the gap, were made self-consistent with spin–orbit coupling, with no atom moved.", "The crystal has an inversion, which with time reversal keeps every level twofold, so no band's spins are split.", "Coordinates of k are in the reciprocal axes of the conventional cell.", "The remaining notes are on the crystal's structure and ground state.", "Where empty 5f levels set the gap, that in r²SCAN can be far narrower than a hybrid functional's, and we haven't tested it against measurement.", "With spin–orbit coupling a gap in r²SCAN is usually too narrow, so it needn't be nearer the real one than the gap without."], "structure": {"cell": {"a": 6.578, "b": 6.469, "c": 3.528}, "sites": [["Zn", "2a", 0, 0, 0], ["U", "2c", 0.5, 0, 0.5], ["O", "4h", 0.2062, 0, 0.5], ["O", "4i", 0, 0.3026, 0]], "relaxed_in": "r²SCAN", "starting_structure": "a guess, made by putting other elements into another crystal's structure, and relaxing or resizing it with learned potentials"}, "values": {"r²SCAN_gap_without_the_coupling_eV": 2.03, "r²SCAN_gap_with_the_coupling_eV": 1.77, "valence_top_at": "near k = (0, 0.58, 0)", "conduction_bottom_at": "zone-boundary point k = (1, 0, 0)", "valence_spin_splitting_meV": 0, "valence_spin_splitting_coefficient_α_eV_Å": 0, "conduction_spin_splitting_meV": 0, "conduction_spin_splitting_coefficient_α_eV_Å": 0}, "ground_state": {"method": "r²SCAN", "program": "dft", "energy_above_hull_meV_per_atom": 0, "magnetic_order": "none"}, "notes_on_the_results": {"notes": ["Without the coupling, neither edge is a threefold level that lies clear of the other bands, so no split-off energy is given."]}, "run_times": {"this_property": ["r²SCAN+SOC single point with band energies (6 atoms, 120 k-points, with a search for the band edges over many further k-points): 6 s on 16 vCPUs (AMD EPYC)."]}}